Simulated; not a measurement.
{"formula": "Co2PdGa3", "space_group": "P4/mmm", "property": "magnetocrystalline anisotropy and orbital moments", "method": {"name": "r²SCAN with spin–orbit coupling, in the projected form, by second variation, summed by tetrahedra", "program": "dft", "known_error": "On 20 ferromagnetic metals in our tests, given their measured structures and orders, it had the measured easy direction for 16 and the anisotropy constant within a factor of two for 10, but another order can reverse its sign. r²SCAN has no unique form for spins that can tilt. On 60 random magnets with small cells, in the DFT code but with smearing, older PAW data and coarser k-meshes, the spin–orbit part in its multicollinear form, which we trust less, differed from the projected form's by a median of 21%, and had the other sign for 6. In the projected form, second variation came within 10% of self-consistent runs for 56 of the 58 of those that had both."}, "notes": ["The anisotropy is for 0 K, and includes the dipolar energy. We haven't tested the orbital moments against measurements.", "The remaining notes are on the crystal's structure and ground state.", "r²SCAN puts the magnetic metals Cr, Fe and Co too low in energy beside many of their compounds, so one that has been made can seem unstable, most of all where that element is among its competing phases.", "r²SCAN can give a metal moments that are too large, or that the real one lacks, and can choose the wrong order."], "caution": "Some of these results are doubtful; see the notes after them.", "values": {"anisotropy_constant_MJ_per_m3": 0.021, "anisotropy_energy_meV_per_magnetic_atom": 0.005, "easy_axis": "c", "direction_is_clear_of_the_k_point_error": false, "spin_magnetisation_T": 0.24, "orbital_moments_μB": {"spins along c": {"Co": 0.028, "Pd": 0.001}, "spins along a": {"Co": 0.034, "Pd": 0.003}}}, "structure": {"cell": {"a": 2.929, "c": 8.836}, "sites": [["Co", "2g", 0, 0, 0.3395], ["Pd", "1a", 0, 0, 0], ["Ga", "1d", 0.5, 0.5, 0.5], ["Ga", "2h", 0.5, 0.5, 0.1887]], "relaxed_in": "r²SCAN", "starting_structure": "a calculated one from the Alexandria database"}, "ground_state": {"method": "r²SCAN", "program": "dft", "energy_above_hull_meV_per_atom": 41, "magnetic_order": "ferromagnetic"}, "notes_on_the_results": {"notes": ["Spin–orbit coupling is added to the collinear state by second variation. In r²SCAN the spin moments within atomic spheres are Co 0.90, Pd 0.03 μB.", "The easy axis comes out as c. Spins at right angles to it, along a, cost 0.0050 meV per magnetic atom more, so K = 0.021 MJ/m³, to within about 0.044 from the k-points and how they are summed. K is too near its error, so which direction is easier isn't settled.", "In meV per magnetic atom, the energy along a less that along c is made of −0.0004 from spin–orbit coupling in second variation with smearing, +0.0080 from removing the smearing and −0.0026 from the dipolar fields between the atoms (without a sample's shape). Half the change in each element's spin–orbit energy is Co −0.0048, Pd +0.0031, Ga +0.0002. That splits what two elements cause together equally between them, and would add up to the first part if second order were exact. Here the shares add up to −0.0015, which is far from it, so they are at best a rough guide to which element causes the anisotropy.", "Orbital moments are means over a site's atoms, projected on orthogonalised (Löwdin) atomic orbitals, in second variation, and positive where parallel to the atom's spin.", "The anisotropy field 2|K|/M would be 0.221 T and the hardness 0.68, but no field, magnetic hardness or energy product is given as a value, since K's sign isn't settled.", "The elements' parts nearly cancel, so second variation may be far off a self-consistent result.", "The dipolar part is summed over the spin density of the run without spin–orbit coupling. It leaves out each atom's field on itself, taking an atom to be all the points that lie nearest to it. With touching spheres as the atoms, it would be −0.0024 meV per magnetic atom, in place of −0.0026.", "In its projected form, r²SCAN sees the spin density only along the direction that is being tested, so a tilt of the spins away from that direction has no exchange field.", "By the DFT code's own check, second variation's spin–orbit part may be off even in sign, through terms of higher order in the coupling or too coarse a k-mesh.", "The finest k-mesh has 3,888 points. The directions' energies are summed on it by tetrahedra, which have no smearing but converge more slowly with the k-mesh. The density, the spin and orbital moments and the elements' shares have a Gaussian smearing of 0.1 eV. The PAW data and the cutoff, of 561 eV, are the defaults of the DFT code."]}, "run_times": {"this_property": ["r²SCAN single point (6 atoms, 486 k-points, spin-polarised): 11 s on 4 vCPUs (Intel Xeon).", "NumPy and SciPy, dipolar sum over the spin density: 3 s on 4 vCPUs (Intel Xeon).", "r²SCAN single point with force-theorem magnetic anisotropy, continued from the converged state (6 atoms, 486 k-points, 3,888-point k-mesh for the non-self-consistent bands, spin-polarised): 80 s on 4 vCPUs (Intel Xeon).", "Together these used 6.3 vCPU-minutes."]}}